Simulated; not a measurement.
{"formula": "Ba3YRh2O9", "space_group": "P-3m1", "property": "Bader charges", "method": {"name": "r²SCAN, with Bader's analysis of the density", "program": "our DFT code", "known_error": "In our tests on over 100 crystals, our DFT code's and VASP's mean charges of an element differed by 0.01 e in the median, and by about 0.3 e at most, in perchlorates, where our DFT code's match a calculation with all the electrons."}, "notes": ["Sites are numbered by element in the order of the structure's list, and are given only where an element's atoms differ by 0.05 e or more.", "A Bader charge is not an oxidation state: in a salt it's usually smaller, and in an alloy it also counts how the atoms share the space.", "Our own script averages the atoms' charges, and gives any maximum of the density on a bond between two like atoms of a non-metal or metalloid to those atoms.", "Electrons between the atoms, as in an electride, count as an atom's unless the density has a maximum there.", "The remaining notes are on the crystal's structure and ground state.", "Without a U, r²SCAN can turn an insulating oxide or halide with moments into a metal.", "r²SCAN can give a metal moments that are too large, or that the real one lacks, and can choose the wrong order."], "caution": "The crystal's structure or ground state is in some doubt; see the notes after the results.", "structure": {"cell": {"a": 5.805, "c": 7.141}, "sites": [["Ba", "1a", 0, 0, 0], ["Ba", "2d", "1/3", "2/3", 0.3243], ["Y", "1b", 0, 0, 0.5], ["Rh", "2d", "1/3", "2/3", 0.8411], ["O", "3e", 0.5, 0, 0], ["O", "6i", 0.1769, 0.8231, 0.6813]], "relaxed_in": "r²SCAN", "starting_structure": "a calculated one from the Alexandria database"}, "values": {"mean_charges_e": {"Ba": 1.59, "Y": 2.17, "Rh": 1.72, "O": -1.15}, "charges_of_unlike_sites_e": {"O1": -1.09, "O2": -1.19}, "mean_basin_volumes_Å3": {"Ba": 21.7, "Y": 11.5, "Rh": 10.3, "O": 12.4}}, "ground_state": {"method": "r²SCAN", "program": "our DFT code", "energy_above_hull_meV_per_atom": 11, "magnetic_order": "ferromagnetic"}, "notes_on_the_results": {"notes": ["The remaining notes are on the crystal's structure and ground state.", "The Rh ions lie on a symmetry axis and, by a rough count from the net moment, may have their d level partly filled. Uniform strains that split it led to no clearly lower state, but no run started from a Jahn–Teller distortion that alternates from ion to ion. So r²SCAN could have missed a gap that needs such a distortion, or an order of the orbitals or charges.", "The ground state leaves out spin–orbit coupling, which is strong on Rh, and can change or remove the moments, and with them the order and any gap."]}, "run_times": {"this_property": ["Our DFT code, r²SCAN single point with Bader charges (15 atoms, 576 k-points, spin-polarised): 29 s on 16 vCPUs (AMD EPYC)."]}}